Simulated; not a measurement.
{"formula": "HgP2", "space_group": "Pna2_1", "property": "Raman spectrum", "method": {"name": "harmonic modes at Γ, from force constants, Born charges and Raman tensors by perturbation theory in r²SCAN, with Placzek's formula for a powder's areas at 532 nm and 300 K, off resonance", "program": "The DFT code, with our own scripts for the modes, their symmetries and their areas", "known_error": "In our tests on 40 insulators, half of 110 measured Raman lines were met within 1.4%, and nine in ten within 7%; the line of largest area was the one that is measured strongest in 8 of 10 crystals (whose spectra we took from memory), and no efficiency was set against a measured one."}, "notes": ["Strongest means of largest area. Widths aren't calculated, and a narrow line may stand taller.", "Only a few kinds of bond are examined in naming a mode's motion, so it may also stretch others.", "Polar modes are given at their transverse frequencies, with only the Raman area that is scattered within about 15 cm⁻¹ of those. Their longitudinal and oblique waves scatter at other frequencies, and are left out of the lines, the total and the shares.", "The values leave out spin–orbit coupling.", "The remaining notes are on the crystal's structure and ground state.", "The gap in r²SCAN is typically 20 to 30% too narrow, by our tests."], "caution": "Some of these results are doubtful; see the notes after them.", "values": {"lines_allowed_by_symmetry": 33, "strongest_line_cm-1": 440, "strongest_line_percent_of_area": 15, "strongest_line_efficiency_1e-9_per_cm_per_sr": 1600, "total_efficiency_1e-9_per_cm_per_sr": 11000, "lines": [{"frequency_cm-1": 41, "symmetry": "A2", "area_percent_of_strongest": null, "kinetic_energy_and_motion": "Hg 94%"}, {"frequency_cm-1": 42, "symmetry": "B1", "area_percent_of_strongest": null, "kinetic_energy_and_motion": "Hg 87%"}, {"frequency_cm-1": 43, "symmetry": "A1", "area_percent_of_strongest": null, "kinetic_energy_and_motion": "Hg 98%"}, {"frequency_cm-1": 45, "symmetry": "B2", "area_percent_of_strongest": null, "kinetic_energy_and_motion": "Hg 93%"}, {"frequency_cm-1": 46, "symmetry": "A2", "area_percent_of_strongest": null, "kinetic_energy_and_motion": "Hg 96%"}, {"frequency_cm-1": 51, "symmetry": "B1", "area_percent_of_strongest": 1, "kinetic_energy_and_motion": "Hg 94%"}, {"frequency_cm-1": 51, "symmetry": "B2", "area_percent_of_strongest": "<1", "kinetic_energy_and_motion": "Hg 96%"}, {"frequency_cm-1": 62, "symmetry": "A1", "area_percent_of_strongest": 94, "kinetic_energy_and_motion": "Hg 95%"}, {"frequency_cm-1": 94, "symmetry": "A2", "area_percent_of_strongest": 8, "kinetic_energy_and_motion": "Hg 87%"}, {"frequency_cm-1": 104, "symmetry": "A1", "area_percent_of_strongest": 96, "kinetic_energy_and_motion": "P 80%, Hg 20%"}, {"frequency_cm-1": 109, "symmetry": "A2", "area_percent_of_strongest": 7, "kinetic_energy_and_motion": "P 87%"}, {"frequency_cm-1": 148, "symmetry": "B2", "area_percent_of_strongest": 1, "kinetic_energy_and_motion": "P 75%, Hg 25%"}, {"frequency_cm-1": 156, "symmetry": "B1", "area_percent_of_strongest": 4, "kinetic_energy_and_motion": "P 91%"}, {"frequency_cm-1": 174, "symmetry": "B1", "area_percent_of_strongest": "<1", "kinetic_energy_and_motion": "P 69%, Hg 31%"}, {"frequency_cm-1": 199, "symmetry": "B2", "area_percent_of_strongest": "<1", "kinetic_energy_and_motion": "P 98%"}, {"frequency_cm-1": 236, "symmetry": "A1", "area_percent_of_strongest": 15, "kinetic_energy_and_motion": "P 96%"}, {"frequency_cm-1": 239, "symmetry": "A2", "area_percent_of_strongest": 8, "kinetic_energy_and_motion": "P 95%"}, {"frequency_cm-1": 285, "symmetry": "A1", "area_percent_of_strongest": 37, "kinetic_energy_and_motion": "P 98%"}, {"frequency_cm-1": 289, "symmetry": "B2", "area_percent_of_strongest": 19, "kinetic_energy_and_motion": "P 97%"}, {"frequency_cm-1": 292, "symmetry": "A2", "area_percent_of_strongest": 13, "kinetic_energy_and_motion": "P 97%"}, {"frequency_cm-1": 292, "symmetry": "B1", "area_percent_of_strongest": 7, "kinetic_energy_and_motion": "P 97%"}, {"frequency_cm-1": 303, "symmetry": "A2", "area_percent_of_strongest": 19, "kinetic_energy_and_motion": "P 99%"}, {"frequency_cm-1": 322, "symmetry": "B1", "area_percent_of_strongest": 8, "kinetic_energy_and_motion": "P 99%"}, {"frequency_cm-1": 323, "symmetry": "A1", "area_percent_of_strongest": 14, "kinetic_energy_and_motion": "P 95%"}, {"frequency_cm-1": 328, "symmetry": "B2", "area_percent_of_strongest": 23, "kinetic_energy_and_motion": "P 95%"}, {"frequency_cm-1": 403, "symmetry": "A2", "area_percent_of_strongest": "<1", "kinetic_energy_and_motion": "P 99%; stretches P–P"}, {"frequency_cm-1": 404, "symmetry": "A1", "area_percent_of_strongest": 63, "kinetic_energy_and_motion": "P 100%; stretches P–P"}, {"frequency_cm-1": 437, "symmetry": "B2", "area_percent_of_strongest": 8, "kinetic_energy_and_motion": "P 100%; stretches P–P"}, {"frequency_cm-1": 440, "symmetry": "A1", "area_percent_of_strongest": 88, "kinetic_energy_and_motion": "P 100%; stretches P–P"}, {"frequency_cm-1": 440, "symmetry": "A2", "area_percent_of_strongest": 100, "kinetic_energy_and_motion": "P 100%; stretches P–P"}, {"frequency_cm-1": 441, "symmetry": "B1", "area_percent_of_strongest": 8, "kinetic_energy_and_motion": "P 100%; stretches P–P"}, {"frequency_cm-1": 454, "symmetry": "B1", "area_percent_of_strongest": 31, "kinetic_energy_and_motion": "P 100%; stretches P–P"}, {"frequency_cm-1": 462, "symmetry": "B2", "area_percent_of_strongest": 5, "kinetic_energy_and_motion": "P 100%; stretches P–P"}], "optical_modes_by_where_symmetry_allows_them": {"Raman": "9A2", "Raman and infrared": "8A1 + 8B1 + 8B2"}, "mean_electronic_permittivity": 11.65}, "structure": {"cell": {"a": 9.863, "b": 5.447, "c": 5.154}, "sites": [["Hg", "4a", 0.1582, 0.1092, 0], ["P", "4a", 0.0082, 0.7289, 0.1547], ["P", "4a", 0.1195, 0.437, 0.3492]], "relaxed_in": "r²SCAN", "starting_structure": "a calculated one from the Open Quantum Materials Database"}, "ground_state": {"method": "r²SCAN", "program": "dft", "energy_above_hull_meV_per_atom": 0, "magnetic_order": "none"}, "notes_on_the_results": {"notes": ["Its lines under 50 cm⁻¹ aren't counted among the strongest, in the shares or in the efficiencies. They lie close to the laser's own line, and their areas go nearly as the inverse square of an unsure frequency. As calculated, and in percent of the strongest line above 50 cm⁻¹, those areas are 96 at 41, 12 at 42, 39 at 43, 45 at 45 and 73 at 46 cm⁻¹.", "The line at 104 cm⁻¹ is 96% as strong as the strongest, so a small error could make them change places.", "A spectrum might not resolve the strongest and the lines at 440.1 and 441.0 cm⁻¹. As one line, they would have an efficiency of 3122 × 10⁻⁹ per cm and steradian, but only vibrations that symmetry makes equal count as one line here.", "In the vibration at 440 cm⁻¹, with the largest move of an atom taken as 0.1 Å, the first-order changes of length include −0.19 to +0.19 Å for P–P (2.18 to 2.21 Å long, and changing most at 2.18) and −0.03 to +0.03 Å for Hg–P (2.51 to 2.67 Å long, and changing most at 2.67).", "For the three strongest lines above 50 cm⁻¹, the sites with at least 15% of the kinetic energy are: P1 (51%) and P2 (49%) in the A2 line at 440 cm⁻¹; P1 (41%), P2 (39%) and Hg (20%) in the A1 line at 104 cm⁻¹; Hg (95%) in the A1 line at 62 cm⁻¹. An element's sites are numbered in the structure's order.", "With a least direct gap of only 1.57 eV in r²SCAN, the Raman strengths are rough, and in our test a gap of 1.2 eV gave ZnO the wrong strongest line. They grow fast as a gap narrows, so any error in the gap shows in them, and a laser of 2.33 eV that is near the real gap, or above it, gives other strengths, by resonance.", "A separate calculation of its harmonic spectrum, by frozen waves, found no imaginary mode at its own wavevectors."]}, "run_times": {"this_property": ["r²SCAN DFPT Γ-point phonons, permittivity and Born charges with their ground state (12 atoms, 72 k-points, 196-point k-mesh for the density and further k-points of its own for the field's response): 87 s on 16 vCPUs (AMD EPYC).", "r²SCAN DFPT Raman tensors and χ⁽²⁾ with their ground state (12 atoms, 75 k-points, 360-point k-mesh for the density and further k-points of its own for the field's response): 6.0 min on 16 vCPUs (AMD EPYC).", "Together these used 2.0 vCPU-hours."]}}